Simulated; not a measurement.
{"formula": "Li2CeCu2S4", "space_group": "C2/m", "property": "Bader charges", "method": {"name": "r²SCAN, with Bader's analysis of the density", "program": "our DFT code", "known_error": "In our tests on over 100 crystals, our DFT code's and VASP's mean charges of an element differed by 0.01 e in the median, and by about 0.3 e at most, in perchlorates, where our DFT code's match a calculation with all the electrons."}, "notes": ["A Bader charge is not an oxidation state: in a salt it's usually smaller, and in an alloy it also counts how the atoms share the space.", "Our own script averages the atoms' charges, and gives any maximum of the density on a bond between two like atoms of a non-metal or metalloid to those atoms.", "The remaining notes are on the crystal's structure and ground state.", "r²SCAN leaves the 4f electron of trivalent Ce at the Fermi level, which can make an insulator a metal. A partly filled 4f shell has several states in r²SCAN, and a calculation can end in one that is up to 0.1 eV per atom above the lowest.", "r²SCAN puts Cu's and Ag's filled d levels too high, so such a compound's gap is typically 0.6 to 1.1 eV too narrow, and can close."], "caution": "The crystal's structure or ground state is in some doubt; see the notes after the results.", "values": {"mean_charges_e": {"Li": 0.91, "Ce": 1.88, "Cu": 0.46, "S": -1.16}, "mean_basin_volumes_Å3": {"Li": 4.3, "Ce": 17.9, "Cu": 13.1, "S": 29.4}}, "structure": {"cell": {"a": 13.853, "b": 3.792, "c": 7.558, "beta": 120.94}, "sites": [["Li", "4i", 0.1413, 0, 0.7191], ["Ce", "2a", 0, 0, 0], ["Cu", "4i", 0.325, 0, 0.6189], ["S", "4i", 0.228, 0, 0.257], ["S", "4i", 0.4848, 0, 0.2467]], "relaxed_in": "r²SCAN", "starting_structure": "a calculated one from the Alexandria database"}, "ground_state": {"method": "r²SCAN", "program": "our DFT code", "energy_above_hull_meV_per_atom": 41, "magnetic_order": "none"}, "notes_on_the_results": {"notes": ["The remaining notes are on the crystal's structure and ground state.", "Its Ce comes out tetravalent, with no moment, which is doubtful in a compound without N, O, F or Cl: in our tests Ce was trivalent in all 30 such compounds that had a gap and a measured structure, though most of their formulas ask for that. So the real crystal, if it exists, may have moments on Ce, and then a narrower gap or none, whatever the method's usual error."]}, "run_times": {"this_property": ["Our DFT code, r²SCAN single point with Bader charges (9 atoms, 240 k-points): 63 s on 4 vCPUs (Intel Xeon)."]}}